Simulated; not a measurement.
{"formula": "RbK2PdF5", "space_group": "P4/mbm", "property": "effective masses", "method": {"name": "r²SCAN without spin–orbit coupling or phonons, as the bare bands' conductivity masses, averaged over each edge's carriers at 300 K", "program": "The DFT code and BoltzTraP2 26.3.1"}, "notes": ["A carrier's mass is the harmonic mean over directions.", "The distance to the next band is the least at one k-point, among the states within 0.1 eV of the edge.", "Values are capped at 50 mₑ. A heavier mass is only rough, and the interpolation's noise can make it far too light.", "The remaining notes are on the crystal's structure and ground state.", "In our tests on compounds of Rh, Ir, Pd, Pt or Au with oxygen or a halogen, the gap in r²SCAN was typically 30 to 50% narrower than HSE06's, which may itself be too wide."], "caution": "Some of these results are doubtful; see the notes after them.", "structure": {"cell": {"a": 7.154, "c": 6.215}, "sites": [["Rb", "2a", 0, 0, 0], ["K", "4h", 0.1725, 0.6725, 0.5], ["Pd", "2d", 0, 0.5, 0], ["F", "2b", 0, 0, 0.5], ["F", "8k", 0.363, 0.863, 0.2224]], "relaxed_in": "r²SCAN", "starting_structure": "a calculated one from the Materials Project"}, "values": {"electron_mass_mₑ": 34, "electron_masses_by_direction_mₑ": {"in the ab plane": "over 50", "along c": 12}, "electron_density_of_states_mass_mₑ": 31, "effective_density_of_conduction_states_at_300_K_per_cm3": 4.3e+21, "conduction_bottom_at": "R", "distance_to_the_next_conduction_band_eV": 0.0, "hole_mass_mₑ": 26, "hole_masses_by_direction_mₑ": {"in the ab plane": 24, "along c": 33}, "hole_density_of_states_mass_mₑ": 29, "effective_density_of_valence_states_at_300_K_per_cm3": 4e+21, "valence_top_at": "A", "distance_to_the_next_valence_band_eV": 0.0}, "ground_state": {"method": "r²SCAN", "program": "dft", "energy_above_hull_meV_per_atom": 0, "magnetic_order": "none"}, "notes_on_the_results": {"notes": ["The conduction band comes within 0.02 eV of its bottom at A too.", "Electrons, whose edge lies at R: 470 mₑ in the ab plane and 11.9 along c, with a harmonic mean of 34.0. Their band comes within 0.02 eV of that edge at A, where the gap counts as direct. Their density-of-states mass, with all bands and valleys, is 31.0 mₑ. Two bands meet at the edge.", "Two bands meet at the valence top.", "With spin–orbit coupling the valence top is at Z, so the holes' masses may differ from these.", "A check of the slopes at some points suggests that the interpolation makes the holes about 13% too heavy."], "on_the_method": {"known_error": "We have no test on bands as narrow as its electrons' and holes', whose masses depend strongly on the functional, and whose real carriers often hop as small polarons."}}, "run_times": {"this_property": ["r²SCAN single point with band energies, 3 runs (18 atoms, 36 k-points): from 10 s (bands at 1 k-point) to 16 s (bands at 27 k-points) on 4 vCPUs (AMD EPYC), summing to 39 s.", "r²SCAN single point with band energies, 3 runs (18 atoms, 36 k-points): from 13 s to 23 s (both of those: bands at 320 k-points) on 16 vCPUs (AMD EPYC), summing to 50 s.", "BoltzTraP2, band interpolation and Boltzmann transport (18 atoms, 10 bands, 129 irreducible k-points): 6 s on 4 vCPUs (AMD EPYC).", "Together these used 16 vCPU-minutes."]}}